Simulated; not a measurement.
{"material": "amorphous SiO₂/largely crystalline HfO₂ with an oxide layer of Ho", "family": "dipole layers between amorphous silica and largely crystalline hafnia", "design": {"dopant": "Ho", "codopant": null, "share": 50}, "added_cations_1e14_per_cm2": {"Ho": 7.26}, "method": "Learned potentials made this structure. NEP89 quenched the two films, and PET-MAD relaxed them, and then, with every mass set to 25 u, melted the middle of the stack at 5000 K, held it at 3200 K for 4.5 ps, cooled it to 1400 K in 9 ps and then to 100 K, and relaxed it. r²SCAN in our DFT code at 500 eV (PAW, Γ point, dipole correction) then relaxed it for up to 12 steps, towards 0.12 eV/Å. Atoms tagged 0 stayed where the potentials put them, and those tagged 2 moved as one body. The undoped stacks' and crystalline oxides' values were calculated beforehand in our DFT code, with the same PAW files. A threshold shift is the vacuum step of a blank, which is the same stack with a layer of HfO₂, less this stack's. The learned potential is poor for open 4f shells, so it melted Y in place of Ho, and only the DFT relaxation tells the two apart. There Ho is trivalent, with its 4f electrons held in the core, so their levels are left out of the gap.", "check_against_measurements": "This method missed its check: for six elements, differences between mean shifts were 0.32 V off, where 0.25 was allowed and predicting no change gives 0.44. That supports a large change's direction, and not its size. The other quantities are unchecked. No measured shift was compared for Ho.", "limits": "There is no silicon channel, gate metal or fixed charge, and the layer was put at the interface by hand. The potentials have no explicit long-range electrostatics. PET-MAD's energies favour large dipoles more than r²SCAN's do, so it probably exaggerates differences between layers. The slab's free faces can set its gap. The melt's height is fixed by an assumed volume for each oxide, which the added thickness mostly repeats.", "note": "This is one small glass. Its step scatters from glass to glass by 0.6 to 1.2 V, depending on the layer, so only the mean of many is a prediction. A state's shares are as our DFT code divides it among the atoms, and another division would give other shares.", "caution": "Some of these results are doubtful; see the notes after them.", "zero_of_the_shifts": "The blank only adds HfO₂ to HfO₂, which should shift nothing, yet its vacuum step lies 0.26 ± 0.05 V from that of the stack with no layer, for an unknown cause. So the zero of these shifts is unsure by about that much, and those from the blank were mostly more negative than the measured ones.", "threshold_shift_of_all_cells_V": {"mean": -0.288, "standard_error": 0.065, "cells": 128, "mean_from_the_stack_with_no_layer": -0.023}, "r2SCAN": {"vacuum_step_hafnia_less_silica_eV": -2.213, "slab_gap_eV": 3.936, "highest_filled_state_shares": {"O": 0.95, "Si": 0.02, "Hf": 0.0, "Ho": 0.02}, "lowest_empty_state_shares": {"O": 0.4, "Si": 0.0, "Hf": 0.6, "Ho": 0.0}, "threshold_shift_V": 0.642, "largest_force_left_eV_per_angstrom": 0.077, "dopants": {"Ho": {"effective_coordination_number": 4.86, "oxygen_bond_angstrom": 2.226, "share_of_its_oxygens_on_Si": 0.47, "share_of_its_oxygens_on_Hf": 0.57}}, "Si_O_Si_bridges": 41, "oxygens_on_one_Si": 14, "O_O_bonds": 0}, "structure_from_the_learned_potentials": {"cell_angstrom": [10.5, 10.5, 29.0], "elements": "O Si Si O O Si Si O O Si O O O O O O Si Si O O O O O Si O O O O O Si O O Si Si Si O O O O O Si O Si O O Si O Si O O O O O O Si Si Si O Si O Si O O O O O Si Si Si O O O O O O O Hf O O Hf Hf O Hf O Hf O O Hf O O O Hf O O Hf O Hf O O Hf O O O O Hf O O O Hf Hf O O O Hf O Hf O Hf O O O Hf O Hf O Hf O O O Hf O O Hf O O Hf O Hf O O O Hf O O O O O O O O Ho Ho O Ho Ho O O Ho O Ho Ho O O Ho", "tags": "01110110100100100000110011110000010110001101001101000110001101001101100012212112121121211212222111121122221221122221211121122112121112212211212211111111111111111111", "positions_angstrom": [[3.617, 1.126, 7.257], [7.436, 1.932, 13.921], [4.682, 5.082, 13.52], [4.539, 3.575, 14.057], [2.63, 7.328, 5.43], [6.895, 6.051, 11.481], [1.496, 1.545, 10.81], [6.095, 4.151, 5.667], [8.646, 10.218, 15.923], [1.507, 3.139, 6.053], [9.418, 0.23, 5.884], [1.837, 8.179, 9.864], [2.141, 4.634, 5.814], [0.182, 6.115, 5.876], [6.142, 2.815, 10.024], [10.441, 2.784, 5.721], [6.279, 2.517, 5.857], [1.749, 6.162, 6.206], [7.219, 9.412, 6.736], [8.988, 1.961, 7.807], [5.916, 0.436, 11.382], [3.316, 5.568, 12.85], [2.459, 2.173, 5.156], [8.832, 9.543, 6.837], [7.294, 7.534, 11.994], [4.569, 8.273, 11.044], [10.299, 9.546, 13.964], [9.74, 7.789, 10.743], [9.32, 8.074, 6.44], [2.61, 7.685, 8.526], [4.846, 8.746, 6.197], [6.202, 2.205, 7.456], [6.778, 5.261, 6.658], [9.833, 0.306, 14.872], [9.443, 6.507, 6.812], [0.205, 1.133, 9.854], [7.152, 3.109, 14.993], [1.699, 2.822, 7.648], [9.465, 6.393, 8.444], [7.808, 2.2, 5.406], [0.879, 7.475, 10.922], [5.908, 6.132, 10.236], [3.26, 8.761, 5.973], [0.554, 5.848, 10.594], [5.09, 1.649, 5.141], [9.194, 1.832, 6.182], [2.749, 1.667, 9.743], [7.172, 9.823, 15.302], [9.324, 9.931, 8.335], [8.321, 5.466, 10.812], [3.969, 6.852, 8.839], [2.619, 8.9, 7.451], [6.53, 4.688, 8.157], [1.211, 7.732, 12.455], [6.832, 1.653, 10.944], [3.077, 2.262, 8.284], [6.088, 8.315, 7.103], [6.265, 6.781, 6.613], [9.498, 6.259, 10.048], [1.25, 2.921, 11.607], [3.602, 1.123, 5.626], [7.288, 2.366, 12.38], [8.343, 5.433, 6.313], [1.749, 6.509, 7.814], [1.846, 0.337, 11.868], [0.683, 0.869, 15.524], [5.746, 3.326, 8.534], [9.32, 0.925, 9.057], [5.116, 7.462, 9.796], [5.972, 8.356, 8.736], [3.092, 10.142, 5.123], [4.138, 3.494, 8.384], [1.334, 1.283, 18.134], [0.304, 7.934, 21.853], [0.352, 9.685, 23.808], [3.922, 0.8, 18.585], [1.718, 9.684, 22.333], [5.87, 7.092, 17.798], [6.269, 9.387, 16.558], [6.967, 2.677, 22.352], [10.288, 7.845, 19.66], [5.556, 0.932, 21.863], [4.942, 7.802, 15.791], [3.689, 8.42, 19.228], [9.559, 4.428, 23.444], [6.72, 1.187, 18.115], [8.411, 9.681, 23.873], [0.261, 4.43, 19.75], [1.434, 4.213, 18.106], [8.078, 4.427, 22.065], [9.229, 0.897, 18.198], [6.967, 6.178, 22.351], [3.154, 9.682, 23.868], [8.413, 6.181, 23.873], [1.718, 2.683, 22.33], [6.47, 9.668, 19.936], [5.379, 7.7, 19.755], [6.844, 4.266, 18.007], [6.81, 6.126, 20.147], [6.97, 9.679, 22.347], [3.272, 7.872, 16.692], [6.606, 0.567, 14.366], [5.597, 2.677, 23.824], [5.552, 4.426, 21.865], [1.717, 6.184, 22.333], [2.833, 7.934, 22.049], [9.428, 5.846, 19.204], [8.082, 7.929, 22.06], [9.557, 7.93, 23.443], [5.469, 4.471, 19.703], [4.229, 6.049, 20.03], [5.553, 7.922, 21.865], [8.412, 2.677, 23.877], [9.559, 0.93, 23.442], [5.598, 6.175, 23.824], [0.991, 2.72, 16.365], [0.302, 4.432, 21.852], [5.487, 1.115, 19.749], [9.305, 9.704, 19.957], [1.384, 9.814, 20.13], [0.354, 2.683, 23.809], [2.917, 2.658, 18.64], [4.151, 4.37, 18.08], [4.3, 4.431, 23.446], [5.596, 9.679, 23.814], [7.746, 6.211, 17.955], [1.325, 6.192, 20.199], [2.836, 0.931, 22.047], [9.489, 2.834, 19.827], [4.3, 7.93, 23.446], [6.829, 2.714, 20.182], [8.581, 8.038, 18.272], [0.112, 0.919, 19.754], [2.831, 4.436, 22.049], [0.353, 6.181, 23.81], [7.936, 9.909, 18.394], [0.306, 0.937, 21.851], [4.302, 0.93, 23.444], [9.51, 3.292, 16.941], [1.531, 2.68, 20.249], [8.084, 0.929, 22.057], [8.157, 2.666, 18.354], [3.155, 2.682, 23.86], [3.155, 6.184, 23.865], [9.036, 1.519, 14.107], [6.126, 5.272, 12.684], [4.227, 8.884, 14.191], [4.322, 2.79, 20.1], [9.794, 5.744, 13.423], [3.015, 2.647, 16.533], [1.298, 4.688, 12.758], [9.022, 4.444, 15.017], [8.26, 6.056, 16.121], [2.734, 6.374, 18.427], [5.767, 9.185, 12.518], [4.986, 5.891, 15.025], [8.138, 1.098, 10.144], [2.076, 9.49, 13.378], [7.265, 8.586, 14.285], [2.423, 9.682, 18.105], [9.167, 7.725, 13.181], [0.732, 3.838, 14.795], [0.998, 7.944, 18.178], [5.051, 3.693, 16.067]]}, "structure_after_r2SCAN": {"cell_angstrom": [10.5, 10.5, 29.0], "elements": "O Si Si O O Si Si O O Si O O O O O O Si Si O O O O O Si O O O O O Si O O Si Si Si O O O O O Si O Si O O Si O Si O O O O O O Si Si Si O Si O Si O O O O O Si Si Si O O O O O O O Hf O O Hf Hf O Hf O Hf O O Hf O O O Hf O O Hf O Hf O O Hf O O O O Hf O O O Hf Hf O O O Hf O Hf O Hf O O O Hf O Hf O Hf O O O Hf O O Hf O O Hf O Hf O O O Hf O O O O O O O O Ho Ho O Ho Ho O O Ho O Ho Ho O O Ho", "tags": "01110110100100100000110011110000010110001101001101000110001101001101100012212112121121211212222111121122221221122221211121122112121112212211212211111111111111111111", "positions_angstrom": [[3.617, 1.126, 7.257], [7.709, 1.944, 13.763], [4.915, 5.03, 13.306], [4.822, 3.527, 13.848], [2.63, 7.328, 5.43], [7.071, 6.045, 11.393], [1.528, 1.496, 10.758], [6.095, 4.151, 5.667], [8.879, 10.247, 15.75], [1.507, 3.139, 6.053], [9.418, 0.23, 5.884], [1.874, 8.218, 9.86], [2.141, 4.634, 5.814], [0.182, 6.115, 5.876], [6.163, 2.847, 10.02], [10.441, 2.784, 5.721], [6.279, 2.517, 5.857], [1.749, 6.162, 6.206], [7.219, 9.412, 6.736], [8.988, 1.961, 7.807], [5.961, 0.498, 11.38], [3.575, 5.516, 12.61], [2.459, 2.173, 5.156], [8.832, 9.543, 6.837], [7.477, 7.48, 12.042], [4.633, 8.276, 11.055], [10.494, 9.428, 13.873], [9.834, 7.752, 10.789], [9.32, 8.074, 6.44], [2.61, 7.685, 8.526], [4.846, 8.746, 6.197], [6.202, 2.205, 7.456], [6.778, 5.261, 6.658], [10.102, 0.28, 14.667], [9.443, 6.507, 6.812], [0.231, 1.112, 9.817], [7.528, 3.122, 14.86], [1.699, 2.822, 7.648], [9.465, 6.393, 8.444], [7.808, 2.2, 5.406], [0.961, 7.468, 10.928], [6.014, 6.194, 10.215], [3.26, 8.761, 5.973], [0.695, 5.852, 10.485], [5.09, 1.649, 5.141], [9.194, 1.832, 6.182], [2.793, 1.619, 9.722], [7.339, 9.918, 15.218], [9.324, 9.931, 8.335], [8.44, 5.419, 10.722], [3.969, 6.852, 8.839], [2.619, 8.9, 7.451], [6.53, 4.688, 8.157], [1.432, 7.611, 12.436], [6.884, 1.687, 10.895], [3.077, 2.262, 8.284], [6.088, 8.315, 7.103], [6.265, 6.781, 6.613], [9.617, 6.254, 10.025], [1.304, 2.892, 11.516], [3.602, 1.123, 5.626], [7.467, 2.414, 12.266], [8.343, 5.433, 6.313], [1.749, 6.509, 7.814], [1.873, 0.293, 11.812], [0.955, 0.894, 15.268], [5.746, 3.326, 8.534], [9.342, 0.919, 9.033], [5.129, 7.459, 9.785], [5.972, 8.356, 8.736], [3.092, 10.142, 5.123], [4.138, 3.494, 8.384], [1.831, 1.397, 17.779], [0.841, 8.095, 21.464], [0.89, 9.846, 23.419], [4.412, 0.945, 18.253], [2.256, 9.844, 21.944], [6.374, 7.127, 17.381], [6.46, 9.568, 16.498], [7.504, 2.837, 21.962], [10.758, 7.934, 19.283], [6.093, 1.092, 21.474], [5.326, 7.821, 15.495], [4.233, 8.56, 18.891], [10.096, 4.588, 23.054], [7.216, 1.348, 17.768], [8.948, 9.842, 23.484], [0.754, 4.562, 19.355], [1.943, 4.35, 17.736], [8.616, 4.587, 21.676], [9.723, 1.059, 17.847], [7.504, 6.338, 21.962], [3.691, 9.842, 23.478], [8.95, 6.342, 23.484], [2.255, 2.843, 21.941], [7.001, 9.823, 19.599], [5.94, 7.858, 19.355], [7.376, 4.43, 17.62], [7.346, 6.284, 19.753], [7.508, 9.839, 21.958], [3.681, 7.941, 16.438], [6.844, 0.619, 14.228], [6.134, 2.838, 23.435], [6.089, 4.587, 21.476], [2.254, 6.344, 21.944], [3.37, 8.094, 21.66], [9.925, 5.959, 18.748], [8.619, 8.089, 21.671], [10.094, 8.09, 23.054], [5.991, 4.643, 19.321], [4.766, 6.216, 19.663], [6.09, 8.083, 21.475], [8.949, 2.837, 23.488], [10.097, 1.091, 23.053], [6.135, 6.336, 23.435], [1.442, 2.759, 16.05], [0.839, 4.593, 21.462], [5.985, 1.262, 19.379], [9.852, 9.824, 19.571], [1.962, 10.008, 19.771], [0.892, 2.843, 23.42], [3.416, 2.798, 18.302], [4.629, 4.516, 17.74], [4.838, 4.591, 23.056], [6.134, 9.84, 23.425], [8.274, 6.341, 17.467], [1.81, 6.331, 19.811], [3.373, 1.092, 21.658], [10.007, 2.963, 19.5], [4.838, 8.091, 23.056], [7.348, 2.88, 19.807], [9.026, 8.163, 17.913], [0.628, 1.044, 19.388], [3.369, 4.596, 21.66], [0.89, 6.342, 23.42], [8.445, 10.059, 18.053], [0.844, 1.097, 21.462], [4.839, 1.09, 23.055], [10.017, 3.482, 16.678], [2.049, 2.839, 19.871], [8.621, 1.09, 21.668], [8.646, 2.809, 18.048], [3.692, 2.843, 23.471], [3.692, 6.345, 23.475], [9.295, 1.468, 13.88], [6.376, 5.165, 12.546], [4.466, 8.922, 13.988], [4.854, 2.95, 19.729], [10.033, 5.628, 13.118], [3.463, 2.728, 16.204], [1.542, 4.713, 12.479], [9.422, 4.388, 14.727], [8.81, 6.293, 15.57], [3.246, 6.493, 18.098], [5.969, 9.19, 12.379], [5.249, 5.88, 14.79], [8.158, 1.079, 10.108], [2.301, 9.402, 13.214], [7.295, 8.577, 14.316], [2.956, 9.794, 17.787], [9.252, 7.543, 13.412], [1.082, 3.841, 14.478], [1.466, 8.114, 17.841], [5.461, 3.734, 15.787]]}, "notes_on_the_results": {"known_limit": "Where our DFT code holds a lanthanide's 4f shell in the core, it uses pslibrary's PAW files with an added f projector. That projector was set by agreement with VASP, so a repeat in VASP isn't wholly independent. "}, "run_times": ["melt and quench of 2 cells with the learned potential PET-MAD, 64 runs (164 atoms): 2,412 to 5,199 s each on 4 vCPUs (AMD EPYC, Intel Xeon).", "r²SCAN relaxation in our DFT code, 128 runs (164 atoms): 117 to 1,041 s each on 16 vCPUs (AMD EPYC, Intel Xeon).", "HSE06 single point in our DFT code, 4 runs (164 atoms): 493 to 879 s each on 16 vCPUs (AMD EPYC, Intel Xeon)."]}